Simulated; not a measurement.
{"formula": "CrGeOS", "space_group": "Amm2", "property": "electric field gradients and quadrupole couplings", "method": {"name": "r²SCAN+rVV10", "program": "dft", "known_error": "In our tests on 74 crystals, none a known magnet or with a U, 83 quadrupole couplings lay typically 10% from the measured ones, but small ones can be far off, and in four salts with nearly degenerate d orbitals Fe's Mössbauer splittings were mostly 1.6 to 3 times too large."}, "notes": ["The gradients are for atoms at rest. Vzz is the tensor's principal value of largest size. A coupling is the size of eQVzz/h, for the isotope's tabulated quadrupole moment Q (Stone, IAEA, INDC(NDS)-0833, 2021).", "The gradients are those of the magnetic state, whose order, uneven filling of the orbitals or slight distortion can give a site a gradient or an asymmetry that the structure's symmetry forbids. Where it makes a site's atoms differ, the largest is given. An NQR line leaves out the hyperfine field of that order, which would split it.", "The remaining notes are on the crystal's structure and ground state.", "Without a U, r²SCAN+rVV10 can turn an insulating sulfide or selenide with moments into a metal, as r²SCAN did GaV₄S₈ in our tests, though most such metals had no gap in HSE06 either.", "r²SCAN+rVV10 can give a metal moments that are too large, or that the real one lacks, and can choose the wrong order."], "caution": "Some of these results are doubtful; see the notes after them.", "values": {"sites": {"Cr": {"Vzz_1e21_V_per_m2": 2.45, "asymmetry": 0.75, "isotope": "53Cr", "quadrupole_coupling_size_MHz": 8.87, "highest_NQR_line_MHz": 4.83}, "Ge": {"Vzz_1e21_V_per_m2": 3.0, "asymmetry": 0.26, "isotope": "73Ge", "quadrupole_coupling_size_MHz": 14.2, "highest_NQR_line_MHz": 2.36}, "O": {"Vzz_1e21_V_per_m2": -6.91, "asymmetry": 0.88, "Vzz_axis": "along b", "isotope": "17O", "quadrupole_coupling_size_MHz": 4.28, "highest_NQR_line_MHz": 1.15}, "S": {"Vzz_1e21_V_per_m2": -4.83, "asymmetry": 0.18, "isotope": "33S", "quadrupole_coupling_size_MHz": 8.1, "highest_NQR_line_MHz": 4.07}}}, "structure": {"cell": {"a": 2.843, "b": 3.004, "c": 15.08}, "sites": [["Cr", "2a", 0, 0, 0], ["Ge", "2b", 0.5, 0, 0.2107], ["O", "2b", 0.5, 0, 0.089], ["S", "2b", 0.5, 0, 0.4207]], "relaxed_in": "r²SCAN+rVV10", "starting_structure": "a calculated one from the Alexandria database"}, "ground_state": {"method": "r²SCAN+rVV10", "program": "dft", "energy_above_hull_meV_per_atom": 458, "magnetic_order": "antiferromagnetic"}, "notes_on_the_results": {"notes": ["By Löwdin's projections, O's p orbital along the axis of Vzz holds 1.78 electrons, and the two across it 1.61 each on average. These counts move charge from anions to cations, so they compare only between sites with like neighbours, and to about 0.03 electron. In our tests an imbalance of under 0.2 electron followed the gradient poorly.", "At Cr, Ge and S, a coarser mesh of k-points may change the gradient by up to a quarter, or by 0.04 × 10²¹ V/m² where it is small.", "Where the asymmetry is near 1, Vzz's sign and axis say little.", "The remaining notes are on the crystal's structure and ground state.", "Another structure of this formula, one from Alexandria in space group Cm, lies 71 meV per atom below the crystal.", "In its magnetic order, a distortion strains the crystal by up to 0.6% and shifts atoms by up to 0.03 Å, which is averaged out in the structure that is given."]}, "run_times": {"this_property": ["r²SCAN+rVV10 single point with electric field gradients, 2 runs (8 atoms, spin-polarised): 43 s (1,350 k-points) and 84 s (3,200 k-points) on 16 vCPUs (AMD EPYC).", "r²SCAN+rVV10 single point (8 atoms, 720 k-points, spin-polarised): 32 s on 16 vCPUs (AMD EPYC).", "Together these used 42 vCPU-minutes."]}}